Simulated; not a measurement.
{"formula": "MgRhIr2", "space_group": "Imm2", "property": "phonon-limited electrical resistivity", "method": {"name": "Harmonic phonons and their coupling to the electrons by linear response in r²SCAN, without spin–orbit coupling, and then the Boltzmann equation, whose result our own script scales to the converged plasma energy", "program": "dft", "known_error": "In our tests it gave 0.35 to 1.6 times the measured resistivities of 37 compounds, and typically 0.85 times."}, "notes": ["Rh and Ir are ordered here on sites with like surroundings, over which a real sample may mix them at random. The resistivity is the ordered model's. Scattering by disorder is left out, and can far outweigh the phonons', so the disordered alloy's may be many times higher.", "The mesh of phonons stands for a supercell 12 Å wide. The electrons' smearing of 0.4 eV, with which the phonons were calculated, can hide a weak charge-density wave. For the sums over the Fermi surface, the phonons and their coupling were interpolated onto a much denser mesh.", "The resistivity that is given without an axis is the inverse of the conductivity's mean over directions, the mean free path is a mean too, and the plasma energy a root mean square.", "Spin–orbit coupling is left out, which may matter with Ir.", "In our tests on 20 superconductors, λ in r²SCAN was typically 1.5 times the value inferred from experiment."], "caution": "Some of these results are doubtful; see the notes after them.", "values": {"resistivity_300K_microohm_cm": 11, "resistivity_by_axis_300K_microohm_cm": {"a": 7.2, "b": 20, "c": 12}, "resistivity_rise_300K_percent_per_K": 0.36, "resistivity_77K_microohm_cm": 1.7, "resistivity_of_8nm_wire_along_best_of_three_axes_300K_microohm_cm": 11, "current_weighted_mean_free_path_300K_nm": 9.9, "drude_lifetime_300K_fs": 14, "electronic_thermal_conductivity_by_wiedemann_franz_300K_W_per_m_K": 66, "plasma_energy_eV": 5.6, "plasma_energy_by_axis_eV": {"a": 7.2, "b": 3.7, "c": 5.6}, "root_mean_square_fermi_speed_1e6_m_per_s": 0.6, "states_of_both_spins_at_fermi_level_per_eV_per_atom": 0.48, "electron_phonon_coupling_lambda": 0.27, "transport_electron_phonon_coupling": 0.34, "phonon_energy_below_which_half_of_the_transport_coupling_lies_meV": 17, "phonon_energy_below_which_half_of_the_resistivity_at_77K_lies_meV": 16}, "structure": {"cell": {"a": 2.747, "b": 8.792, "c": 4.731}, "sites": [["Mg", "2a", 0, 0, 0], ["Rh", "2b", 0, 0.5, 0.0148], ["Ir", "4d", 0, 0.2453, 0.3312]], "relaxed_in": "r²SCAN", "starting_structure": "a calculated one, made by putting other elements into a structure from the Materials Project or the Crystallography Open Database and relaxing it with the learned potential PET-OMat"}, "ground_state": {"method": "r²SCAN", "program": "dft", "energy_above_hull_meV_per_atom": 0, "magnetic_order": "none"}, "notes_on_the_results": {"notes": ["In μΩ cm, the resistivity is 1207 times the transport coupling, λ_tr, over the square of the plasma energy in eV, times 0.96 for how fully 300 K excites the phonons, and times 0.89 for the rest: the current favours the states that scatter least, and the bands change within kT of the Fermi level. The rise with temperature and the value at 77 K are by Ziman's formula, which at 77 K lay 10 to 80% above the full Boltzmann equation in our tests.", "The wire is a square one along a, the best of three directions at right angles, whose walls scatter every electron diffusely. Wires in other directions may differ: in our two tests on cubic metals, they gave up to 7% more in NiAl, and about twice as much in ReO₃.", "The mean free path isn't scaled to the converged plasma energy, and its convergence with the mesh for the Fermi surface wasn't checked. With an eighth of the points on the mesh for the Fermi surface, the resistivity comes out within 1%, and the wire's differs by under 1%. The full mesh's density of states is within 3% of the converged one. The phonons' own mesh wasn't refined. At q = (0, 0.5, 0.5) and q = (0.5, 0, 0.5) in the reciprocal axes of the cell that is given, where a distortion would double the primitive cell, the phonons are merely interpolated, so an instability there could be missed."]}, "run_times": {"this_property": ["r²SCAN single point (4 atoms, 160 k-points): 7 s on 4 vCPUs (Intel Xeon).", "r²SCAN relaxation (4 atoms, 648 k-points, 3 steps): 18 s on 4 vCPUs (Intel Xeon).", "r²SCAN relaxation (4 atoms, 3,645 k-points, 3 steps): 19 s on 16 vCPUs (Intel Xeon).", "r²SCAN DFPT electron–phonon coupling with its ground state, Boltzmann resistivity and Eliashberg equations (4 atoms, 972 k-points, 36-point q-mesh, 18,432-point fine k- and q-mesh): 16 min on 60 vCPUs (Intel Xeon).", "Together these used 16 vCPU-hours."]}}